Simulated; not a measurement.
{"formula": "Co5B16", "space_group": "Pmma", "property": "vacancy", "of": {"defect": "Co vacancy", "site": ["Co", "4i", 0.1539, 0, 0.4285], "charge": 0}, "method": {"name": "r²SCAN supercell, relaxed in a fixed cell", "program": "dft", "known_error": "In 25 pure metals the vacancy's energy was 0.3 eV from the measured one on average and up to 1.1 eV off; no alloy or metallic compound was checked, and of magnetic compounds only two oxides, whose O vacancies were 0.3 and 0.9 eV too high."}, "notes": ["It is in a supercell of 252 atoms that repeats every 10.3 Å.", "In the compound the chemical potential of Co is at most its element's, and wherever it is lower, the vacancy costs less by as much.", "An element's sites are numbered in the order in which the structure lists them.", "The remaining notes are on the crystal's structure and ground state.", "r²SCAN puts the magnetic metals Cr, Fe and Co too low in energy beside many of their compounds, so one that has been made can seem unstable, most of all where that element is among its competing phases."], "structure": {"cell": {"a": 18.946, "b": 2.92, "c": 5.426}, "sites": [["Co", "2a", 0, 0, 0], ["Co", "4i", 0.1539, 0, 0.4285], ["Co", "4j", 0.1834, 0.5, 0.0488], ["B", "2e", 0.25, 0, 0.2142], ["B", "2f", 0.25, 0.5, 0.3905], ["B", "4i", 0.0686, 0, 0.6945], ["B", "4i", 0.105, 0, 0.0168], ["B", "4i", 0.1619, 0, 0.7889], ["B", "4j", 0.009, 0.5, 0.7073], ["B", "4j", 0.0713, 0.5, 0.4933], ["B", "4j", 0.077, 0.5, 0.1778], ["B", "4j", 0.2026, 0.5, 0.668]], "relaxed_in": "r²SCAN", "starting_structure": "a calculated one from the Materials Project"}, "values": {"formation_energy_with_its_atom_put_in_its_element_eV": 1.89, "the_same_with_no_atom_moved_eV": 2.14, "element_as": "ferromagnetic fcc Co (space group Fm-3m, lower in r²SCAN than its usual form)", "change_of_net_moment_muB": 0.0}, "ground_state": {"method": "r²SCAN", "program": "dft", "energy_above_hull_meV_per_atom": 30, "magnetic_order": "none"}, "notes_on_the_results": {"notes": ["Of the sites that DFT relaxed, the cheapest is Co2.", "Relaxing moves the nearest atoms: 9 B by between 0.12 Å inwards and 0.04 Å outwards.", "A learned potential (PET-OMat) gave DFT its first guesses, and found no other low minimum by pushing the atoms around this vacancy. Also relaxed: Co3, 0.15 eV higher (its largest move is B's 0.09 Å); Co1, 0.32 eV higher (its largest move is B's 0.14 Å). Part of that comparison is only on the relaxation's coarser k-points."]}, "run_times": {"this_property": ["Choice of a supercell: 1 s on 16 vCPUs (AMD EPYC).", "The learned potential PET-OMat, relaxations of a supercell with a vacancy (251 atoms, 3 defect positions): 5.1 min on 16 vCPUs (AMD EPYC).", "r²SCAN relaxation in a fixed cell, 4 runs (16 k-points): from 3.4 min to 5.3 min (both of those: 251 atoms, 5 steps) on 16 vCPUs (AMD EPYC), summing to 17 min.", "r²SCAN single point, 13 runs: from 11 s (42 atoms, 96 k-points) to 15 min (251 atoms, 108 k-points) on 16 vCPUs (AMD EPYC), summing to 78 min.", "Together these used 27 vCPU-hours.", "Its runs, timed or not, include those on the perfect crystal, but not any shared ones behind its element's energy."]}}